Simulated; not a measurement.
{"formula": "C10H18N2O7", "space_group": "Pc", "property": "surface energy and band edges", "of": {"face": "(0 1 1)", "terminations": ["O (out of C2HO), with O at 0.32 Å, CH4O2 (out of CH8O2) at 0.81 Å and C at 1.07 Å beneath it as cut", "4 H (out of CH8O2), with H at 0.38 Å, C at 0.60 Å, C2H (out of C2HO) at 0.83 Å and O at 1.22 Å beneath it as cut"]}, "method": {"name": "r²SCAN+rVV10 on a slab", "program": "dft"}, "notes": ["The cut isn't flat, but goes round some atoms.", "The cut breaks no bond between nearest neighbours.", "The slab's two sides differ, so its energy and stress are their means, and any pair of numbers is in the order of the terminations.", "The slab is bare and stoichiometric. A learned potential (PET-OMat) chose its cut.", "The remaining notes are on the crystal's structure and ground state.", "The gap in r²SCAN+rVV10 is typically 20 to 30% too narrow, by our tests."], "caution": "Some of these results are doubtful; see the notes after them.", "values": {"mean_surface_energy_J_per_m2": null, "ionisation_energy_eV": null, "electron_affinity_eV": null}, "structure": {"cell": {"a": 7.043, "b": 8.059, "c": 10.266, "beta": 105.71}, "sites": [["C", "2a", 0, 0.0201, 0], ["C", "2a", 0.0964, 0.1317, 0.9198], ["C", "2a", 0.2493, 0.4444, 0.1336], ["C", "2a", 0.2821, 0.3743, 0.2753], ["C", "2a", 0.4901, 0.0973, 0.7612], ["C", "2a", 0.516, 0.2171, 0.4533], ["C", "2a", 0.6304, 0.4606, 0.3422], ["C", "2a", 0.6625, 0.1207, 0.8877], ["C", "2a", 0.7229, 0.152, 0.509], ["C", "2a", 0.7851, 0.4278, 0.2666], ["H", "2a", 0.0358, 0.2576, 0.91], ["H", "2a", 0.0817, 0.0963, 0.5235], ["H", "2a", 0.1575, 0.1217, 0.748], ["H", "2a", 0.1841, 0.268, 0.2721], ["H", "2a", 0.252, 0.1407, 0.9763], ["H", "2a", 0.2522, 0.4659, 0.3457], ["H", "2a", 0.4065, 0.1181, 0.4301], ["H", "2a", 0.4816, 0.2972, 0.5295], ["H", "2a", 0.5169, 0.2351, 0.2554], ["H", "2a", 0.5453, 0.4292, 0.8023], ["H", "2a", 0.6121, 0.1566, 0.9754], ["H", "2a", 0.7008, 0.4813, 0.4495], ["H", "2a", 0.7321, 0.0913, 0.6051], ["H", "2a", 0.7519, 0.2214, 0.8648], ["H", "2a", 0.7993, 0.0892, 0.3356], ["H", "2a", 0.8312, 0.2516, 0.5279], ["H", "2a", 0.9914, 0.0786, 0.0939], ["H", "2a", 0.9904, 0.4761, 0.6514], ["O", "2a", 0.0713, 0.0588, 0.7908], ["O", "2a", 0.0776, 0.4871, 0.5817], ["O", "2a", 0.3748, 0.4311, 0.0723], ["O", "2a", 0.3717, 0.2167, 0.7345], ["O", "2a", 0.4829, 0.0324, 0.1924], ["O", "2a", 0.8283, 0.2822, 0.2457], ["O", "2a", 0.8592, 0.4421, 0.7308], ["N", "2a", 0.4903, 0.3178, 0.3271], ["N", "2a", 0.7927, 0.0273, 0.4235]], "relaxed_in": "r²SCAN+rVV10", "starting_structure": "a measured one from the Crystallography Open Database", "slab": {"atoms": 222, "thickness_A": 18.7, "surface_cell": {"a": 7.04, "b": 13.05, "gamma": 77.7}}}, "ground_state": {"method": "r²SCAN+rVV10", "program": "dft", "energy_above_hull_meV_per_atom": 168, "magnetic_order": "none"}, "notes_on_the_results": {"notes": ["Those differ slightly, which adds to the error of any difference between the runs, and can by itself fail a check.", "As cut, the slab has an electric field inside, from a polar cut or from charge that passes between its sides, and it wasn't relaxed. Another termination of this face needn't have one. Such a field tilts a slab's levels, and makes its energy depend on its thickness. So its figures are unreliable, and none is given as a value."], "on_the_method": {"known_error": "None applies, since it gives no value."}}, "run_times": {"this_property": ["The learned potential PET-OMat, first guess at the structure, which DFT may not use (74 atoms): 50 s on 4 vCPUs (AMD EPYC).", "The learned potential PET-OMat, screening and relaxations of candidate slabs, 8 runs: from 10 s (at most 128 atoms) to 11 min (at most 200 atoms, 6 faces) on 16 vCPUs, summing to 32 min.", "r²SCAN+rVV10 relaxation in a fixed cell, 4 runs (6 k-points, cell with vacuum): from 62 s (148 atoms, 10 steps) to 2.2 min (222 atoms, 16 steps) on 16 vCPUs (AMD EPYC), summing to 6.9 min.", "r²SCAN+rVV10 single point, 15 runs: from 10 s (74 atoms, 18 k-points) to 9.4 min (222 atoms, 56 k-points, cell with vacuum) on 16 vCPUs (AMD EPYC), summing to 20 min.", "r²SCAN+rVV10 single point with band energies, 4 runs: from 9 s (74 atoms, 12 k-points, bands at 1 k-point) to 1.9 min (222 atoms, 6 k-points, bands at 17 k-points, cell with vacuum) on 16 vCPUs (AMD EPYC), summing to 3.9 min.", "HSE06 single point with band energies (74 atoms, 12 k-points, bands at 2 k-points): 39 s on 16 vCPUs (AMD EPYC).", "HSE06 single point, 2 runs (148 atoms, 4 k-points, cell with vacuum): 79 s to 1.7 min each on 16 vCPUs (AMD EPYC).", "r²SCAN+rVV10 single point (222 atoms, 6 k-points, cell with vacuum): 7.6 min on 16 vCPUs (AMD EPYC).", "r²SCAN+rVV10 single point (222 atoms, 40 k-points, cell with vacuum): 22 min on 32 vCPUs (AMD EPYC).", "Together these used 32 vCPU-hours.", "These runs were for 5 cuts of its faces together."]}}